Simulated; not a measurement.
{"formula": "Bi2PdZrO6", "space_group": "C2", "property": "doping limits", "method": {"name": "r²SCAN supercells of the charged native defects, at one k-point, corrected for their size, and set against HSE06's band edges", "program": "VASP 6.6.1, with our DFT code for the band edges and the permittivity, and pydefect 0.10.1 for the correction", "known_error": "Where two crystals' limits differed by 0.75 eV or more, the one with the lower value had reached the higher measured carrier density in 26 of 26 p-type pairs, mostly against three oxides, and 36 of 47 n-type ones, and in wide gaps the limits can be too hopeful by 0.7 eV or more."}, "notes": ["The limits are from vacancies of Bi, Pd, Zr and O; interstitial Bi, Pd, Zr and O; the antisites O on Pd, O on Zr, O on Bi, Pd on O, Zr on O, Zr on Pd, Zr on Bi, Bi on O, Bi on Pd, Bi on Zr, Pd on Zr and Pd on Bi. Net charges are in brackets, with any spin. With its electrons paired, each is taken at its usual charges, or, if it has none, at growing charges of both signs, up to one that is too great for it, and beyond 4 only as far as its ions' full charges lead. Unpaired electrons are tried where one of those states has a level for them. A listed state needn't be the defect's stable one anywhere in the gap, and at a high charge may include carriers that the host traps beside it. The supercell has 60 atoms, and its images lie 10.0 Å apart. There, at one mean-value k-point, away from Γ, VASP relaxed 154 defect structures with PBEsol, and then, with r²SCAN, each defect's best at each charge that it held. A relaxation stops, often at its first step in the second functional, once it is predicted to gain under 4 meV more in the first or 8 meV in the second, and that gain is counted. One that runs out of steps may have up to 50 meV left. The size correction (after Kumagai and Oba) uses a static permittivity of 28 to 106 by axis.", "A limit is the Fermi level at which the first of these native defects costs nothing, and says nothing of whether a dopant dissolves or is shallow.", "The remaining notes are on the crystal's structure and ground state.", "In our tests on compounds of Rh, Ir, Pd, Pt or Au with oxygen or a halogen, the gap in r²SCAN was typically 30 to 50% narrower than HSE06's, which may itself be too wide."], "values": {"host_band_gap_eV": 2.62, "p_type_limit_above_valence_band_eV": 0.66, "n_type_limit_below_conduction_band_eV": null, "growth_for_these_limits": "the best for each doping"}, "structure": {"cell": {"a": 10.788, "b": 5.558, "c": 5.013, "beta": 109.64}, "sites": [["Bi", "4c", 0.2418, 0, 0.7317], ["Pd", "2a", 0, 0.9525, 0], ["Zr", "2b", 0, 0.4407, 0.5], ["O", "4c", 0.0864, 0.6979, 0.3004], ["O", "4c", 0.0894, 0.1953, 0.3003], ["O", "4c", 0.181, 0.3901, 0.813]], "relaxed_in": "r²SCAN", "starting_structure": "a calculated one from the Alexandria database"}, "ground_state": {"method": "r²SCAN", "program": "our DFT code", "energy_above_hull_meV_per_atom": 109, "magnetic_order": "none"}, "notes_on_the_results": {"notes": ["Aligned by the mean electrostatic potential, HSE06's valence-band top lies 0.71 eV below r²SCAN's, and its conduction-band bottom 0.50 eV above r²SCAN's, whose gap is 1.41 eV with the supercell's settings. These values leave out spin–orbit coupling, which narrows the ground state's gap by 0.09 eV. In compounds of Pd, HSE06's gap may err either way, and the limits with it, which we haven't checked. The chemical potentials are bounded by the crystal's competing phases, calculated in our DFT code with r²SCAN at 0 K, and by O₂ at 1000 K and 1 bar, with free energies from CODATA and the NIST-JANAF tables. Any lower form of its own formula is ignored. These energies put the crystal 109 meV per atom above its competing phases of other formulas, so it is taken as level with them, which narrows the chemical potentials' range or fixes them. No growth is in equilibrium with so unstable a crystal. Its own atoms' chemical potentials are on average 0.11 eV higher than those that are used, and one element's may be many times that, which could shift a limit either way.", "p-type limit: 0.66 eV, counted from the valence-band top into the gap. With the Fermi level there, Bi on Zr (+) costs nothing. This is with chemical potentials, counted from the elements at 0 K, of −1.50 eV for Bi, 0.00 eV for Pd, −8.88 eV for Zr and −1.17 eV for O, in equilibrium with elemental Pd, solid ZrO₂ from the Materials Project, solid Bi₂PdO₄ from the Materials Project and solid PdO from the Materials Project.", "In that growth, with the Fermi level at the valence-band top, the formation energies, in the order in which the donors would pin it, are −0.66 eV for Bi on Zr (+), −1.06 eV for the O vacancy (2+), −2.45 eV for Zr on O (6+), −1.62 eV for Pd on O (4+), −1.49 eV for interstitial Zr (4+), −1.57 eV for Bi on O (5+), −0.62 eV for Zr on Pd (2+), −1.21 eV for Zr on O (5+, spin 1/2), −1.20 eV for interstitial Bi (5+), −0.44 eV for Pd on O (3+, spin 1/2), −0.12 eV for Bi on Pd (+), −0.38 eV for Bi on O (4+, spin 1/2), −0.14 eV for interstitial Pd (2+), −0.01 eV for Zr on Bi (+), 0.15 eV for interstitial Zr (3+, spin 1/2), 0.21 eV for interstitial Bi (4+, spin 1/2), 0.78 eV for Zr on O (4+), 0.68 eV for interstitial Bi (3+), 0.86 eV for Bi on O (3+), 0.68 eV for Pd on O (2+), 2.28 eV for Zr on O (3+, spin 1/2), 2.44 eV for Bi on O (2+, spin 1/2), 1.23 eV for interstitial Pd (+, spin 1/2), 2.95 eV for interstitial Bi (2+, spin 1/2), 4.05 eV for Zr on O (2+), 2.21 eV for Pd on O (+, spin 1/2) and 3.95 eV for Bi on O (+). For a lower form of Zr on O (2+), a lower form of Zr on O (4+) and a lower form of Bi on O (4+, spin 1/2) there is only a rough estimate from PBEsol, by which each would pin the Fermi level later. Bi on Zr (+) has 6 O at 2.12 to 2.19 Å, where Zr had 6 O at 2.07 to 2.13 Å.", "n-type limit: not settled, since the whole cell rearranged around the Zr vacancy (4−), O on Zr (6−) and O on Bi (5−), which might pin first. The structures that did settle put it at 1.02 eV or more, counted from the conduction-band bottom into the gap. With the Fermi level at that value, the Bi vacancy (3−) costs nothing. This is with chemical potentials, counted from the elements at 0 K, of −1.29 eV for Bi, 0.00 eV for Pd, −8.67 eV for Zr and −1.28 eV for O, in equilibrium with elemental Pd, solid ZrO₂ from the Materials Project, solid Bi₂PdO₄ from the Materials Project and solid Bi₂O₃ from the Materials Project.", "In that growth, with the Fermi level at the conduction-band bottom, the formation energies, in the order in which the acceptors would pin it, are −3.07 eV for the Bi vacancy (3−), −0.96 eV for Bi on Zr (−), −3.63 eV for O on Pd (4−), −1.75 eV for interstitial O (2−), −1.69 eV for Pd on Zr (2−, spin 1), −2.52 eV for interstitial O (3−, spin 1/2), −0.79 eV for Pd on Zr (−, spin 1/2), −2.26 eV for Pd on Zr (3−, spin 3/2), −1.48 eV for the Pd vacancy (2−), −1.11 eV for Pd on Bi (2−, spin 1/2), −1.06 eV for O on Bi (3−), 0.18 eV for O on Pd (2−), 0.27 eV for Pd on Bi (−), 2.47 eV for Pd on O (2−), 2.64 eV for O on Zr (2−) and 4.50 eV for Bi on O (−). For O on Zr (4−), Zr on O (2−), Zr on O (4−) and Bi on O (3−) there is only a rough estimate from PBEsol, by which each would pin the Fermi level later. Around the Bi vacancy (3−), its 5 nearest O (at first 2.21 to 2.53 Å away) move by up to 0.9 Å outwards.", "O on Pd (2+), O on Pd (+), O on Zr (2+), O on Zr (+), O on Bi (+), Bi on Pd (3+), Bi on Pd (2+) and O on Bi (−) are left out, since each doesn't hold that charge here, and takes electrons from the valence band or from distant atoms. Pd on O (4−), Pd on O (−) and Pd on O (3−) are left out, since each doesn't hold that charge here, and gives electrons to the conduction band or to distant atoms. Whether a defect holds a charge was tested only in PBEsol or r²SCAN, so a state that is left out might be held with the Fermi level between r²SCAN's band edge and HSE06's. The p-type limit lies beyond r²SCAN's own band edge, so such a state could pin the Fermi level sooner. A hole or an electron in a wide orbital that is made of a band's own states is taken to move with that band's edge from r²SCAN to HSE06. The formation energies above include that change, which is 0.50 eV for interstitial Bi (2+, spin 1/2)."]}, "run_times": {"this_property": ["Our DFT code, r²SCAN single point (10 atoms, 72 k-points): 8 s on 4 vCPUs (Intel Xeon).", "Our DFT code, HSE06 single point with band energies (10 atoms, 135 k-points, bands at 6 k-points): 1.9 min on 16 vCPUs (AMD EPYC).", "Our DFT code, r²SCAN single point with band energies (10 atoms, 135 k-points, bands at 4 k-points): 17 s on 4 vCPUs (Intel Xeon).", "Our DFT code, r²SCAN DFPT Γ-point phonons, permittivity and Born charges with their ground state (10 atoms, 120 k-points, further k-points of its own for the field's response): 79 s on 16 vCPUs (AMD EPYC).", "Our DFT code, r²SCAN DFPT Γ-point phonons with their ground state (10 atoms, 480 k-points): 2.1 min on 16 vCPUs (Intel Xeon).", "pydefect, finite-size charge corrections, 199 runs: 2 to 4 s each on 4 vCPUs, summing to 9.1 min.", "Its runs, timed or not, include those on the perfect crystal, and any on an element, but not those behind its hull of competing phases."]}}